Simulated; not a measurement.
{"formula": "Sr2RhGe", "space_group": "R3m", "property": "electric field gradients and quadrupole couplings", "method": {"name": "r²SCAN+rVV10", "program": "dft", "known_error": "In our tests on 74 crystals, 83 quadrupole couplings of various elements lay typically 10% from the measured ones, and within 25% four times in five, though small ones can be far off."}, "notes": ["The gradients are for atoms at rest. Vzz is the tensor's principal value of largest size. A coupling is the size of eQVzz/h, for the isotope's tabulated quadrupole moment Q (Stone, IAEA, INDC(NDS)-0833, 2021). A site's number counts its element's sites in the structure's order."], "caution": "Some of these results are doubtful; see the notes after them.", "structure": {"cell": {"a": 4.276, "c": 24.602}, "sites": [["Sr", "3a", 0, 0, 0], ["Sr", "3a", 0, 0, 0.1684], ["Rh", "3a", 0, 0, 0.4174], ["Ge", "3a", 0, 0, 0.7509]], "relaxed_in": "r²SCAN+rVV10", "starting_structure": "a calculated one from the Alexandria database"}, "values": {"sites": {"Sr1": {"Vzz_1e21_V_per_m2": -2.03, "asymmetry": 0.0, "isotope": "87Sr", "quadrupole_coupling_size_MHz": 15.0, "highest_NQR_line_MHz": 2.5}, "Sr2": {"Vzz_1e21_V_per_m2": -1.94, "asymmetry": 0.0, "isotope": "87Sr", "quadrupole_coupling_size_MHz": 14.3, "highest_NQR_line_MHz": 2.38}, "Rh": {"Vzz_1e21_V_per_m2": 8.5, "asymmetry": 0.0}, "Ge": {"Vzz_1e21_V_per_m2": 11.0, "asymmetry": 0.0, "Vzz_axis": "along c", "isotope": "73Ge", "quadrupole_coupling_size_MHz": 52.1, "highest_NQR_line_MHz": 8.69}}}, "ground_state": {"method": "r²SCAN+rVV10", "program": "dft", "energy_above_hull_meV_per_atom": 54, "magnetic_order": "none"}, "notes_on_the_results": {"notes": ["By Löwdin's projections, Ge's p orbital along the axis of Vzz holds 1.00 electrons, and the two across it 1.00 each on average. These counts move charge from anions to cations, so they compare only between sites with like neighbours, and to about 0.03 electron. In our tests an imbalance of under 0.2 electron followed the gradient poorly.", "At Sr1, Sr2 and Rh, a coarser mesh of k-points may change the gradient by up to a quarter, or by 0.04 × 10²¹ V/m² where it is small."]}, "run_times": {"this_property": ["r²SCAN+rVV10 single point with electric field gradients, 2 runs (4 atoms): 14 s (3,200 k-points) and 22 s (8,788 k-points) on 16 vCPUs (AMD EPYC).", "r²SCAN+rVV10 single point (4 atoms, 2,048 k-points): 28 s on 4 vCPUs (AMD EPYC).", "Together these used 11 vCPU-minutes."]}}